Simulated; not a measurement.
{"material": "amorphous SiO₂/largely crystalline HfO₂ with an oxide layer of 75% Zr and 25% Ge", "family": "dipole layers between amorphous silica and largely crystalline hafnia", "design": {"dopant": "Zr", "codopant": "Ge", "share": 25}, "added_cations_1e14_per_cm2": {"Ge": 1.81, "Zr": 5.44}, "method": "Learned potentials made this structure. NEP89 quenched the two films, and PET-MAD relaxed them, and then, with every mass set to 25 u, melted the middle of the stack at 5000 K, held it at 3200 K for 4.5 ps, cooled it to 1400 K in 9 ps and then to 100 K, and relaxed it. r²SCAN at 500 eV (PAW, Γ point, dipole correction) then relaxed it for up to 12 steps, towards 0.12 eV/Å. Atoms tagged 0 stayed where the potentials put them, and those tagged 2 moved as one body. The undoped stacks' and crystalline oxides' values were calculated beforehand in the DFT code, with the same PAW files. A threshold shift is the vacuum step of a blank, which is the same stack with a layer of HfO₂, less this stack's.", "check_against_measurements": "This method missed its check: for six elements, differences between mean shifts were 0.32 V off, where 0.25 was allowed and predicting no change gives 0.44. That supports a large change's direction, and not its size. The other quantities are unchecked. No measured shift was compared for Ge. No measured shift was compared for Zr.", "limits": "There is no silicon channel, gate metal or fixed charge, and the layer was put at the interface by hand. The potentials have no explicit long-range electrostatics. PET-MAD's energies favour large dipoles more than r²SCAN's do, so it probably exaggerates differences between layers. The slab's free faces can set its gap. The melt's height is fixed by an assumed volume for each oxide, which the added thickness mostly repeats.", "note": "This is one small glass. Its step scatters from glass to glass by 0.6 to 1.2 V, depending on the layer, so only the mean of many is a prediction. A state's shares are as the DFT code divides it among the atoms, and another division would give other shares.", "zero_of_the_shifts": "The blank only adds HfO₂ to HfO₂, which should shift nothing, yet its vacuum step lies 0.26 ± 0.05 V from that of the stack with no layer, for an unknown cause. So the zero of these shifts is unsure by about that much, and those from the blank were mostly more negative than the measured ones. This layer's mean shift is negative from the blank and positive from the stack with no layer, so the calculation doesn't show which way it moves a threshold.", "threshold_shift_of_all_cells_V": {"mean": -0.097, "standard_error": 0.07, "cells": 127, "mean_from_the_stack_with_no_layer": 0.168}, "r2SCAN": {"vacuum_step_hafnia_less_silica_eV": -2.09, "slab_gap_eV": 4.162, "highest_filled_state_shares": {"O": 0.96, "Si": 0.02, "Hf": 0.01, "Zr": 0.01, "Ge": 0.0}, "lowest_empty_state_shares": {"O": 0.4, "Si": 0.0, "Hf": 0.59, "Zr": 0.01, "Ge": 0.0}, "threshold_shift_V": 0.268, "largest_force_left_eV_per_angstrom": 0.076, "dopants": {"Ge": {"effective_coordination_number": 4.37, "oxygen_bond_angstrom": 1.796, "share_of_its_oxygens_on_Si": 0.44, "share_of_its_oxygens_on_Hf": 0.44}, "Zr": {"effective_coordination_number": 5.1, "oxygen_bond_angstrom": 2.071, "share_of_its_oxygens_on_Si": 0.33, "share_of_its_oxygens_on_Hf": 0.56}}, "Si_O_Si_bridges": 41, "oxygens_on_one_Si": 15, "O_O_bonds": 0}, "structure_from_the_learned_potentials": {"cell_angstrom": [10.5, 10.5, 29.0], "elements": "O O Si O O O O O O Si Si Si Si O O Si O Si O O O Si Si O O Si O O Si O O O O Si O Si Si O O Si O O O O O O O O Si O O O Si O O O O Si Si Si Si O Si Si O O O O O Si O O Hf O O Hf O Hf Hf O O O Hf Hf O O Hf O Hf O Hf O O O Hf O Hf O O O O O Hf O O O O O O O O O O O O O O O O Hf O O Hf Hf O O O Hf O O Hf Hf O O O Hf O O Hf Hf O Hf Hf Hf Zr O Ge O O O O O O O O Zr O Ge Zr O O O O O Zr O Zr Zr", "tags": "110010010100100011101110111010101001111001101001011001010110000100111010212121212121211122222212111112212222111211112111111211222211222212212122111111111111111111111111", "positions_angstrom": [[6.804, 4.409, 16.166], [4.3, 8.317, 9.857], [0.344, 5.976, 6.18], [9.718, 9.804, 5.369], [5.215, 2.058, 10.287], [4.152, 6.838, 7.867], [7.251, 0.693, 5.253], [9.041, 4.923, 10.778], [0.529, 8.757, 7.487], [5.577, 0.612, 10.888], [0.458, 9.596, 8.859], [3.5, 6.407, 6.44], [8.391, 4.44, 16.614], [6.832, 5.11, 6.73], [0.654, 3.058, 7.912], [5.507, 4.121, 6.598], [6.607, 10.417, 9.768], [9.552, 9.068, 11.566], [7.737, 5.933, 8.931], [6.113, 8.684, 7.873], [2.088, 2.265, 10.119], [5.148, 3.538, 9.713], [7.539, 5.365, 10.424], [4.323, 5.068, 5.983], [0.067, 7.923, 12.132], [3.196, 9.189, 10.653], [6.494, 1.606, 15.918], [5.189, 3.599, 8.106], [0.734, 2.088, 9.21], [5.562, 2.706, 5.726], [6.951, 6.35, 11.52], [8.28, 10.356, 7.456], [6.162, 0.655, 12.418], [6.818, 10.139, 8.139], [4.544, 0.043, 5.336], [2.507, 3.601, 11.001], [3.131, 4.576, 13.799], [2.821, 8.442, 15.062], [9.766, 9.28, 9.935], [5.759, 1.071, 5.89], [3.595, 9.379, 7.487], [8.286, 6.87, 13.841], [6.474, 4.18, 10.346], [9.48, 6.137, 7.11], [2.972, 3.502, 12.575], [8.721, 3.647, 7.46], [3.735, 7.748, 5.478], [1.836, 9.329, 9.77], [0.486, 8.895, 5.853], [10.02, 2.502, 10.217], [8.012, 8.629, 11.877], [1.92, 6.02, 6.658], [4.563, 8.34, 8.291], [9.339, 5.89, 16.424], [1.916, 9.595, 5.408], [3.764, 4.254, 10.218], [0.292, 7.362, 5.284], [7.281, 7.413, 12.675], [9.642, 2.848, 14.159], [8.717, 0.44, 5.985], [3.476, 9.358, 5.859], [0.119, 4.393, 5.701], [10.071, 3.192, 6.695], [10.092, 3.81, 11.191], [9.642, 1.796, 5.983], [0.574, 0.648, 8.483], [6.548, 7.171, 16.262], [2.885, 8.439, 12.047], [2.913, 3.696, 15.262], [8.234, 5.179, 7.597], [9.669, 3.424, 12.684], [5.866, 0.78, 7.486], [6.633, 5.812, 22.22], [9.123, 3.83, 15.261], [4.884, 6.925, 21.929], [6.631, 6.863, 18.459], [6.632, 4.439, 23.693], [4.894, 4.07, 19.649], [1.386, 3.148, 23.321], [6.648, 0.255, 20.052], [3.135, 4.439, 23.691], [10.085, 0.3, 19.986], [8.384, 8.398, 23.316], [3.165, 1.482, 18.281], [1.387, 9.653, 21.734], [1.436, 5.62, 18.113], [8.421, 4.075, 19.658], [0.761, 9.526, 14.279], [3.133, 5.812, 22.218], [3.134, 9.689, 23.692], [10.134, 0.565, 22.216], [10.134, 4.441, 23.693], [3.134, 1.998, 23.747], [6.634, 7.248, 23.745], [1.481, 9.353, 19.694], [1.386, 4.403, 21.737], [10.36, 6.992, 18.003], [8.003, 5.267, 18.157], [1.329, 2.738, 17.475], [8.659, 3.017, 17.618], [8.308, 0.379, 18.07], [8.382, 4.403, 21.738], [8.384, 3.148, 23.32], [10.255, 8.27, 19.619], [10.134, 2.0, 23.745], [3.133, 7.248, 23.743], [4.884, 1.676, 21.93], [10.134, 7.251, 23.744], [5.018, 5.428, 18.203], [3.17, 8.244, 19.931], [8.351, 7.955, 18.018], [8.382, 9.653, 21.732], [5.411, 9.695, 15.28], [1.742, 8.159, 17.87], [0.706, 2.408, 14.412], [3.163, 0.316, 20.047], [8.384, 6.927, 21.929], [3.174, 5.51, 20.046], [6.636, 2.964, 19.459], [8.426, 7.602, 15.646], [8.294, 9.552, 14.806], [10.089, 5.483, 20.003], [10.091, 1.419, 18.126], [6.634, 0.562, 22.22], [10.232, 2.935, 19.595], [3.02, 2.995, 19.652], [10.133, 9.691, 23.686], [1.385, 8.398, 23.317], [4.884, 9.65, 21.735], [1.386, 1.68, 21.93], [8.379, 9.454, 19.591], [1.324, 4.25, 19.594], [4.885, 4.401, 21.735], [6.635, 1.998, 23.746], [6.635, 9.689, 23.691], [4.885, 8.396, 23.319], [1.411, 0.208, 18.168], [8.384, 1.679, 21.929], [3.134, 0.562, 22.221], [3.269, 6.789, 18.362], [1.384, 6.928, 21.928], [4.951, 9.448, 19.653], [10.133, 5.813, 22.221], [4.885, 3.147, 23.318], [4.854, 4.554, 16.201], [6.604, 5.495, 20.157], [1.784, 2.4, 15.764], [6.686, 8.258, 19.926], [1.099, 4.434, 11.06], [4.91, 8.048, 18.138], [10.332, 8.193, 16.335], [8.739, 1.482, 14.203], [4.058, 0.008, 10.989], [2.748, 0.973, 16.127], [9.768, 10.435, 12.429], [6.562, 1.548, 17.878], [10.41, 0.528, 16.111], [9.76, 10.481, 14.26], [4.855, 7.826, 15.131], [5.886, 7.798, 13.415], [4.877, 0.363, 18.126], [4.642, 5.026, 14.191], [3.812, 6.339, 16.353], [4.628, 2.934, 17.673], [1.637, 7.782, 13.334], [2.142, 5.839, 13.634], [1.484, 9.56, 16.218], [6.663, 0.374, 14.371]]}, "structure_after_r2SCAN": {"cell_angstrom": [10.5, 10.5, 29.0], "elements": "O O Si O O O O O O Si Si Si Si O O Si O Si O O O Si Si O O Si O O Si O O O O Si O Si Si O O Si O O O O O O O O Si O O O Si O O O O Si Si Si Si O Si Si O O O O O Si O O Hf O O Hf O Hf Hf O O O Hf Hf O O Hf O Hf O Hf O O O Hf O Hf O O O O O Hf O O O O O O O O O O O O O O O O Hf O O Hf Hf O O O Hf O O Hf Hf O O O Hf O O Hf Hf O Hf Hf Hf Zr O Ge O O O O O O O O Zr O Ge Zr O O O O O Zr O Zr Zr", "tags": "110010010100100011101110111010101001111001101001011001010110000100111010212121212121211122222212111112212222111211112111111211222211222212212122111111111111111111111111", "positions_angstrom": [[6.951, 4.23, 15.82], [4.306, 8.315, 9.853], [0.344, 5.976, 6.18], [9.718, 9.804, 5.369], [5.116, 2.002, 10.255], [4.152, 6.838, 7.867], [7.251, 0.693, 5.253], [9.099, 4.939, 10.727], [0.529, 8.757, 7.487], [5.539, 0.575, 10.857], [0.458, 9.596, 8.859], [3.5, 6.407, 6.44], [8.48, 4.258, 16.406], [6.832, 5.11, 6.73], [0.654, 3.058, 7.912], [5.507, 4.121, 6.598], [6.593, 10.407, 9.762], [9.514, 8.928, 11.438], [7.712, 5.91, 8.929], [6.113, 8.684, 7.873], [2.158, 2.266, 10.014], [5.199, 3.484, 9.698], [7.562, 5.251, 10.381], [4.323, 5.068, 5.983], [0.035, 7.786, 11.999], [3.181, 9.152, 10.649], [6.562, 1.483, 15.766], [5.189, 3.599, 8.106], [0.763, 2.082, 9.186], [5.562, 2.706, 5.726], [6.839, 6.163, 11.46], [8.28, 10.356, 7.456], [6.172, 0.624, 12.362], [6.818, 10.139, 8.139], [4.544, 0.043, 5.336], [2.569, 3.587, 10.897], [3.172, 4.46, 13.66], [2.857, 8.304, 14.902], [9.725, 9.206, 9.836], [5.759, 1.071, 5.89], [3.595, 9.379, 7.487], [8.286, 6.729, 13.651], [6.626, 3.961, 10.274], [9.48, 6.137, 7.11], [2.98, 3.376, 12.466], [8.721, 3.647, 7.46], [3.735, 7.748, 5.478], [1.814, 9.33, 9.794], [0.486, 8.895, 5.853], [10.083, 2.488, 10.234], [7.975, 8.464, 11.69], [1.92, 6.02, 6.658], [4.563, 8.34, 8.291], [9.376, 5.748, 16.184], [1.916, 9.595, 5.408], [3.862, 4.281, 10.218], [0.292, 7.362, 5.284], [7.246, 7.282, 12.527], [9.784, 2.704, 14.01], [8.717, 0.44, 5.985], [3.476, 9.358, 5.859], [0.119, 4.393, 5.701], [10.071, 3.192, 6.695], [10.171, 3.841, 11.133], [9.642, 1.796, 5.983], [0.574, 0.648, 8.483], [6.59, 6.954, 16.043], [2.88, 8.309, 11.991], [2.99, 3.558, 15.104], [8.234, 5.179, 7.597], [9.776, 3.503, 12.649], [5.866, 0.78, 7.486], [6.695, 5.598, 21.95], [9.465, 3.582, 15.271], [4.946, 6.711, 21.659], [6.686, 6.681, 18.203], [6.694, 4.224, 23.422], [4.946, 3.886, 19.381], [1.448, 2.934, 23.05], [6.712, 0.072, 19.78], [3.197, 4.225, 23.421], [10.149, 0.097, 19.732], [8.447, 8.184, 23.046], [3.241, 1.303, 18.026], [1.449, 9.439, 21.464], [1.492, 5.436, 17.854], [8.488, 3.882, 19.406], [0.816, 9.435, 14.077], [3.195, 5.598, 21.948], [3.196, 9.474, 23.422], [10.196, 0.351, 21.946], [10.196, 4.227, 23.423], [3.197, 1.784, 23.477], [6.697, 7.034, 23.475], [1.55, 9.158, 19.43], [1.448, 4.188, 21.466], [10.438, 6.812, 17.724], [8.047, 5.072, 17.902], [1.371, 2.573, 17.233], [8.647, 2.806, 17.454], [8.377, 0.165, 17.822], [8.445, 4.189, 21.468], [8.447, 2.934, 23.05], [10.316, 8.079, 19.347], [10.196, 1.786, 23.474], [3.196, 7.033, 23.473], [4.946, 1.462, 21.66], [10.196, 7.037, 23.474], [5.104, 5.248, 17.936], [3.238, 8.042, 19.673], [8.41, 7.772, 17.76], [8.445, 9.438, 21.462], [5.47, 9.564, 15.202], [1.8, 7.98, 17.622], [0.831, 2.146, 14.152], [3.22, 0.114, 19.786], [8.446, 6.713, 21.659], [3.246, 5.312, 19.772], [6.682, 2.78, 19.279], [8.458, 7.461, 15.437], [8.347, 9.423, 14.65], [10.142, 5.288, 19.735], [10.143, 1.23, 17.883], [6.696, 0.348, 21.95], [10.298, 2.745, 19.355], [3.068, 2.803, 19.398], [10.196, 9.477, 23.416], [1.448, 8.184, 23.046], [4.946, 9.436, 21.465], [1.448, 1.465, 21.659], [8.451, 9.244, 19.325], [1.38, 4.046, 19.318], [4.947, 4.186, 21.464], [6.697, 1.784, 23.476], [6.697, 9.475, 23.421], [4.947, 8.182, 23.049], [1.476, 0.037, 17.927], [8.446, 1.465, 21.659], [3.196, 0.348, 21.95], [3.318, 6.594, 18.092], [1.446, 6.714, 21.658], [5.001, 9.253, 19.382], [10.195, 5.599, 21.95], [4.947, 2.933, 23.048], [4.996, 4.383, 15.953], [6.662, 5.317, 19.894], [1.866, 2.25, 15.535], [6.737, 8.078, 19.662], [1.176, 4.452, 10.946], [4.958, 7.873, 17.856], [10.41, 8.011, 16.056], [8.806, 1.398, 14.005], [4.029, -0.04, 11.044], [2.82, 0.82, 15.903], [9.725, 10.292, 12.291], [6.65, 1.362, 17.725], [10.437, 0.381, 15.912], [9.797, 10.371, 14.096], [4.879, 7.715, 14.998], [5.894, 7.746, 13.284], [4.938, 0.188, 17.892], [4.704, 4.883, 13.985], [3.866, 6.156, 16.121], [4.72, 2.768, 17.454], [1.595, 7.622, 13.203], [2.156, 5.696, 13.538], [1.539, 9.414, 15.995], [6.702, 0.239, 14.252]]}, "run_times": ["melt and quench of 2 cells with the learned potential PET-MAD, 64 runs (168 atoms): 2,061 to 4,903 s each on 4 vCPUs (AMD EPYC, Intel Xeon).", "r²SCAN relaxation, 128 runs (168 atoms): 101 to 600 s each on 16 vCPUs (AMD EPYC, Intel Xeon).", "HSE06 single point, 4 runs (168 atoms): 434 to 776 s each on 16 vCPUs (AMD EPYC, Intel Xeon)."]}